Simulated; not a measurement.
{"material": "amorphous Ti₇₀Nb₃₀ oxide", "family": "optical oxide films and glasses", "design": {"base": "Ti", "second": "Nb", "second_percent": 30, "third": null, "third_percent": 0, "fourth": null, "fourth_percent": 0}, "nominal_atomic_percent": {"Nb": 9.52, "O": 68.25, "Ti": 22.22}, "method": "One cell of this glass, which learned potentials quenched from the melt and DFT then relaxed. One cell's values scatter about the glass's. Springs kept the hot anions from pairing. So fast a quench leaves more disorder than a real glass has, and the composition may really crystallise or unmix. VASP then calculated the cells in r²SCAN+rVV10 at one k-point, without spin. A learned potential proposes how the ions follow a strain or a field, and directions in which it slides are pinned. That can leave one cell's modulus a fifth too high. The moduli are Voigt's averages, an upper bound. Neighbours are counted within 1.32 times the cation's usual distance to its three nearest anions, and their means are over the cations. The mean bond length averages each kind of bond's median. The formation energy is from the elements' crystals and molecules, with no correction. The electrons' responses are plain r²SCAN's. The spectrum is of independent electrons on a finer mesh, with the empty bands raised by HSE06's shift. Tauc's line is fitted where α is 30,000 to 200,000 per cm, and no gap is given where it ends well below the cells' lowest transitions. The index is at 633 nm, from ε∞ in a finite field, with that spectrum's dispersion.", "check_against_measurements": {"summary": "Against measurements on dense films and bulk glasses of oxides and oxynitrides, this method's mean error, and its root-mean-square error in a change, were: density 1% low and 5% (45 cases); Young's modulus 18% low and 21% (29 cases); index 1% high and 3% (34 cases); dielectric constant κ 3% low and 37% (76 cases); Tauc gap 13% low and 23% (31 cases, and 1 with no value). Over amorphous materials of all sorts, they were 1% high and 2% for 50 bond lengths, and 1% high and 13% for 53 coordination numbers. No formation energy or thermal conductivity was compared.", "properties": {"density": {"bar": "met", "least_change_taken_as_resolved": "12%"}, "Young's modulus": {"bar": "missed, with an error in a change of 21% (23% among films), against a bar of 11% and 64% for predicting no change", "least_change_taken_as_resolved": "26%"}, "refractive index": {"bar": "missed, with an error in a change of 4.1% among films, against a bar of 3.5% and 19% for predicting no change", "least_change_taken_as_resolved": "7%"}, "dielectric constant κ": {"bar": "missed, with an error in a change of 37% (45% among films), against a bar of 15% and 90% for predicting no change", "least_change_taken_as_resolved": "57%"}, "Tauc gap": {"bar": "missed, with an error in a change of 23%, against a bar of 9% and 39% for predicting no change", "least_change_taken_as_resolved": "26%"}, "mean bond length": {"bar": "missed, with an error in a change of 2.7% among films, against a bar of 2% and 22% for predicting no change", "least_change_taken_as_resolved": "4%"}, "mean coordination number": {"bar": "missed, with an error in a change of 13% (15% among films), against a bar of 10% and 69% for predicting no change", "least_change_taken_as_resolved": "17%"}}}, "atoms_in_the_cell": {"Nb": 10, "O": 71, "Ti": 23}, "density_g_per_cm3": 4.04, "youngs_modulus_gpa": 92.606, "mean_coordination": 5.455, "mean_bond_length_angstrom": 1.943, "formation_energy_ev_per_atom": -3.13, "static_dielectric_constant": 26.666, "refractive_index": 2.308, "tauc_gap_ev": 4.158, "bulk_modulus_gpa": 78.006, "shear_modulus_gpa": 35.559, "electronic_dielectric_constant": 5.021, "hse06_gap_between_levels_at_gamma_ev": 4.248, "failures": [], "structure_from_the_learned_potential": {"cubic_cell_side_angstrom": 10.876, "positions_angstrom": {"Nb": [[1.01, 0.715, 6.852], [4.87, 1.603, 7.2], [3.185, 5.001, 1.837], [1.02, 5.565, 9.503], [6.326, 6.544, 8.848], [8.383, 8.908, 8.142], [10.166, 3.105, 5.341], [1.666, 0.583, 3.529], [5.72, 10.549, 2.552], [10.566, 5.996, 3.681]], "O": [[0.429, 1.684, 2.712], [7.43, 5.415, 7.741], [7.664, 3.696, 2.29], [1.954, 0.913, 10.606], [5.876, 8.775, 2.097], [0.064, 10.341, 4.122], [2.261, 3.471, 1.384], [10.067, 9.054, 8.999], [1.621, 10.484, 8.328], [3.882, 9.47, 9.671], [3.244, 8.752, 6.993], [5.542, 0.513, 8.785], [4.301, 10.473, 3.759], [9.855, 1.236, 6.453], [7.897, 7.213, 9.706], [0.59, 7.53, 2.628], [5.326, 5.618, 6.035], [5.696, 3.221, 7.535], [7.28, 9.598, 9.633], [0.086, 9.876, 6.609], [5.782, 1.814, 2.64], [4.361, 0.183, 1.13], [4.291, 7.179, 8.447], [7.864, 5.099, 0.246], [4.848, 4.357, 1.197], [6.821, 10.66, 0.8], [6.362, 3.652, 4.516], [9.093, 3.563, 6.922], [10.179, 3.937, 3.589], [0.997, 7.638, 6.719], [8.812, 2.024, 4.383], [2.97, 1.693, 7.713], [2.017, 10.249, 2.129], [10.636, 5.141, 5.594], [5.482, 7.483, 10.637], [4.873, 10.463, 6.574], [3.381, 6.832, 2.745], [6.892, 1.329, 6.337], [0.968, 2.374, 5.513], [8.455, 0.844, 8.928], [3.892, 2.715, 9.924], [8.231, 9.903, 6.615], [7.272, 0.08, 3.746], [9.039, 6.018, 2.578], [10.241, 3.8, 0.957], [8.943, 7.399, 7.153], [2.913, 6.241, 5.449], [8.082, 5.304, 5.258], [3.022, 1.873, 3.329], [10.433, 5.505, 8.34], [0.468, 1.959, 8.346], [2.751, 8.508, 0.715], [6.757, 2.463, 10.546], [8.623, 1.63, 1.369], [8.376, 8.134, 1.154], [1.792, 7.576, 9.185], [10.662, 6.388, 10.841], [4.816, 8.111, 4.867], [4.45, 2.05, 5.442], [2.796, 5.945, 0.102], [1.282, 3.794, 9.93], [6.346, 8.223, 7.768], [9.157, 3.296, 9.596], [10.076, 7.54, 4.7], [6.068, 6.136, 3.333], [2.258, 5.318, 8.048], [5.373, 5.054, 9.436], [2.196, 8.747, 4.376], [1.256, 5.149, 2.839], [2.274, 0.182, 5.477], [3.923, 4.468, 3.619]], "Ti": [[2.168, 8.235, 2.524], [9.481, 2.207, 8.278], [0.399, 8.844, 5.062], [8.113, 0.523, 5.502], [2.662, 6.808, 7.097], [3.614, 7.503, 10.242], [6.532, 4.394, 6.254], [6.951, 0.627, 9.941], [7.412, 5.083, 3.532], [7.717, 1.927, 2.833], [6.869, 8.717, 0.461], [4.49, 6.368, 4.452], [0.553, 3.438, 2.169], [3.796, 9.527, 5.285], [4.608, 2.744, 3.793], [2.179, 2.243, 9.434], [8.968, 6.5, 0.518], [8.521, 3.352, 0.456], [5.299, 3.607, 10.489], [0.818, 8.865, 8.183], [9.281, 5.657, 6.915], [4.722, 9.241, 8.032], [2.995, 10.407, 0.334]]}}, "structure_relaxed_by_dft": {"cubic_cell_side_angstrom": 10.917, "positions_angstrom": {"Nb": [[0.982, 0.69, 6.864], [4.868, 1.629, 7.252], [3.203, 5.005, 1.84], [1.01, 5.593, 9.527], [6.347, 6.564, 8.859], [8.402, 8.942, 8.181], [10.216, 3.115, 5.367], [1.663, 0.561, 3.553], [5.741, 10.608, 2.566], [10.62, 5.999, 3.677]], "O": [[0.435, 1.672, 2.729], [7.444, 5.423, 7.74], [7.702, 3.736, 2.293], [1.993, 0.919, 10.624], [5.86, 8.829, 2.112], [0.087, 10.391, 4.186], [2.29, 3.465, 1.377], [10.091, 9.067, 9.042], [1.619, 10.502, 8.339], [3.888, 9.519, 9.688], [3.282, 8.777, 6.998], [5.576, 0.559, 8.826], [4.295, 10.525, 3.76], [9.892, 1.236, 6.488], [7.942, 7.214, 9.701], [0.63, 7.547, 2.649], [5.346, 5.65, 6.038], [5.682, 3.262, 7.565], [7.3, 9.634, 9.686], [0.052, 9.884, 6.646], [5.79, 1.836, 2.656], [4.373, 0.195, 1.131], [4.308, 7.191, 8.469], [7.923, 5.109, 0.248], [4.866, 4.357, 1.19], [6.836, 10.711, 0.82], [6.396, 3.669, 4.516], [9.178, 3.584, 6.968], [10.245, 3.938, 3.605], [1.029, 7.675, 6.748], [8.831, 2.054, 4.435], [2.972, 1.704, 7.743], [2.016, 10.286, 2.126], [10.67, 5.143, 5.604], [5.501, 7.537, 10.646], [4.878, 10.523, 6.616], [3.4, 6.844, 2.755], [6.919, 1.365, 6.388], [0.969, 2.345, 5.513], [8.48, 0.853, 8.957], [3.916, 2.747, 9.935], [8.241, 9.964, 6.664], [7.268, 0.112, 3.792], [9.093, 6.038, 2.601], [10.29, 3.782, 0.974], [8.944, 7.441, 7.173], [2.935, 6.273, 5.455], [8.113, 5.307, 5.282], [3.013, 1.879, 3.373], [10.476, 5.562, 8.343], [0.477, 1.933, 8.371], [2.823, 8.535, 0.737], [6.801, 2.473, 10.588], [8.623, 1.647, 1.426], [8.35, 8.142, 1.146], [1.807, 7.607, 9.232], [10.699, 6.389, 10.879], [4.836, 8.154, 4.862], [4.493, 2.053, 5.47], [2.824, 5.964, 0.098], [1.279, 3.817, 9.947], [6.369, 8.265, 7.808], [9.218, 3.292, 9.654], [10.165, 7.535, 4.737], [6.09, 6.161, 3.351], [2.257, 5.36, 8.067], [5.423, 5.088, 9.501], [2.227, 8.796, 4.388], [1.269, 5.156, 2.815], [2.285, 0.16, 5.52], [3.936, 4.483, 3.622]], "Ti": [[2.203, 8.271, 2.54], [9.531, 2.216, 8.32], [0.432, 8.852, 5.096], [8.124, 0.539, 5.55], [2.691, 6.835, 7.11], [3.603, 7.516, 10.269], [6.53, 4.412, 6.266], [6.986, 0.627, 9.981], [7.438, 5.104, 3.553], [7.718, 1.986, 2.89], [6.85, 8.764, 0.47], [4.502, 6.418, 4.442], [0.579, 3.42, 2.171], [3.831, 9.592, 5.306], [4.599, 2.74, 3.815], [2.196, 2.263, 9.465], [8.981, 6.533, 0.467], [8.566, 3.345, 0.472], [5.333, 3.613, 10.524], [0.802, 8.895, 8.221], [9.305, 5.692, 6.922], [4.73, 9.272, 8.068], [3.006, 10.445, 0.347]]}}, "run_times": ["melt and quench on the learned potential PET-MAD-S 1.6, 6 runs (101 to 104 atoms): 8,950 to 13,289 s each on 4 vCPUs (AMD EPYC).", "r²SCAN+rVV10 relaxation in VASP, 6 runs (101 to 104 atoms): 556 to 5,742 s each on 16 vCPUs (AMD EPYC, Intel Xeon).", "r²SCAN response to a field in VASP, 4 runs (101 to 104 atoms): 2,069 to 2,973 s each on 16 vCPUs (AMD EPYC, Intel Xeon).", "r²SCAN+rVV10 force constants in VASP, 4 runs (101 to 104 atoms): 619 to 1,450 s each on 16 vCPUs (AMD EPYC, Intel Xeon).", "r²SCAN+rVV10 elastic constants in VASP, 6 runs (101 to 104 atoms): 1,259 to 3,714 s each on 16 vCPUs (AMD EPYC, Intel Xeon).", "HSE06 levels in VASP, 4 runs (101 to 104 atoms): 225 to 266 s each on 16 vCPUs (AMD EPYC, Intel Xeon).", "r²SCAN optical spectrum in VASP, 4 runs (101 to 104 atoms): 647 to 1,047 s each on 16 vCPUs (AMD EPYC, Intel Xeon)."]}